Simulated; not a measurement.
{"formula": "Ba2NiRuGa6", "space_group": "R-3m", "property": "electric field gradients and quadrupole couplings", "method": {"name": "r²SCAN", "program": "our DFT code", "known_error": "In our tests on 74 crystals, 83 quadrupole couplings of various elements lay typically 10% from the measured ones, and within 25% four times in five, though small ones can be far off."}, "notes": ["The gradients are for atoms at rest. Vzz is the tensor's principal value of largest size. A coupling is the size of eQVzz/h, for the isotope's tabulated quadrupole moment Q (Stone, IAEA, INDC(NDS)-0833, 2021).", "The gradient at Ni is less sure than the known error says. In our repeats of gradients over 0.3 × 10²¹ V/m² that passed our other checks, our DFT code's and VASP's sizes differed by over a quarter at 17 of 48 sites of Ni and 12 of 44 of Ir, against 4% of all others."], "caution": "Some of these results are doubtful; see the notes after them.", "structure": {"cell": {"a": 6.606, "c": 17.031}, "sites": [["Ba", "6c", 0, 0, 0.2825], ["Ni", "3a", 0, 0, 0], ["Ru", "3b", 0, 0, 0.5], ["Ga", "18h", 0.1401, 0.8599, 0.1046]], "relaxed_in": "r²SCAN", "starting_structure": "a calculated one from the Alexandria database"}, "values": {"sites": {"Ba": {"Vzz_1e21_V_per_m2": -6.6, "asymmetry": 0.0, "isotope": "137Ba", "quadrupole_coupling_size_MHz": 37.7, "highest_NQR_line_MHz": 18.8}, "Ni": {"Vzz_1e21_V_per_m2": 2.16, "asymmetry": 0.0, "isotope": "61Ni", "quadrupole_coupling_size_MHz": 8.47, "highest_NQR_line_MHz": 4.23}, "Ru": {"Vzz_1e21_V_per_m2": -1.35, "asymmetry": 0.0, "isotope": "101Ru", "quadrupole_coupling_size_MHz": 15.0, "highest_NQR_line_MHz": 4.5}, "Ga": {"Vzz_1e21_V_per_m2": -12.8, "asymmetry": 0.13, "Vzz_axis": "towards a neighbouring Ru", "isotope": "69Ga", "quadrupole_coupling_size_MHz": 53.1, "highest_NQR_line_MHz": 26.6}}}, "ground_state": {"method": "r²SCAN", "program": "our DFT code", "energy_above_hull_meV_per_atom": 48, "magnetic_order": "none"}, "notes_on_the_results": {"notes": ["Among the atoms of Ga, Vzz lies along 3 different directions.", "By Löwdin's projections, Ga's p orbital along the axis of Vzz holds 0.80 electrons, and the two across it 0.62 each on average. These counts move charge from anions to cations, so they compare only between sites with like neighbours, and to about 0.03 electron. In our tests an imbalance of under 0.2 electron followed the gradient poorly.", "At Ba, Ni and Ru, a coarser mesh of k-points may change the gradient by up to a quarter, or by 0.04 × 10²¹ V/m² where it is small."]}, "run_times": {"this_property": ["Our DFT code, r²SCAN single point with electric field gradients, 2 runs (10 atoms): 12 s (1,024 k-points) and 19 s (2,000 k-points) on 16 vCPUs (AMD EPYC).", "Our DFT code, r²SCAN single point (10 atoms, 432 k-points): 28 s on 4 vCPUs (AMD EPYC).", "Together these used 10 vCPU-minutes."]}}